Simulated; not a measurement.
{"formula": "Ta3NbW2", "space_group": "P4/mmm", "property": "Bader charges", "method": {"name": "r²SCAN, with Bader's analysis of the density", "program": "our DFT code", "known_error": "In our tests on over 100 crystals, our DFT code's and VASP's mean charges of an element differed by 0.01 e in the median, and by about 0.3 e at most, in perchlorates, where our DFT code's match a calculation with all the electrons."}, "notes": ["Sites are numbered by element in the order of the structure's list, and are given only where an element's atoms differ by 0.05 e or more.", "A Bader charge is not an oxidation state: in a salt it's usually smaller, and in an alloy it also counts how the atoms share the space.", "Our own script averages the atoms' charges, and gives any maximum of the density on a bond between two like atoms of a non-metal or metalloid to those atoms.", "Electrons between the atoms, as in an electride, count as an atom's unless the density has a maximum there.", "The values leave out spin–orbit coupling."], "structure": {"cell": {"a": 3.24, "c": 9.843}, "sites": [["Ta", "1a", 0, 0, 0], ["Ta", "2g", 0, 0, 0.3247], ["Nb", "1d", 0.5, 0.5, 0.5], ["W", "2h", 0.5, 0.5, 0.1655]], "relaxed_in": "r²SCAN", "starting_structure": "a calculated one from the Alexandria database"}, "values": {"mean_charges_e": {"Ta": 0.46, "Nb": 0.13, "W": -0.75}, "charges_of_unlike_sites_e": {"Ta1": 0.72, "Ta2": 0.33}, "mean_basin_volumes_Å3": {"Ta": 16.0, "Nb": 17.1, "W": 19.2}}, "ground_state": {"method": "r²SCAN", "program": "our DFT code", "energy_above_hull_meV_per_atom": 13, "magnetic_order": "none"}, "run_times": {"this_property": ["Our DFT code, r²SCAN single point with Bader charges (6 atoms, 864 k-points): 28 s on 4 vCPUs (AMD EPYC)."]}}